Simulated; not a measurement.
{"what": "the Si 2p and O 1s XPS lines at a defect", "defect": "a vacancy of O", "place": "3.0 Å into the amorphous SiO₂ from interface 2, strained Si₀.₇₅Ge₀.₂₅(001) under SiO₂", "stack": "SiO₂ on strained Si₀.₇₅Ge₀.₂₅(001)", "series": ["XPS lines: the O vacancy in a stack of SiO₂ on strained Si₀.₇₅Ge₀.₂₅(001), by its depth at interface 2, strained Si₀.₇₅Ge₀.₂₅(001) under SiO₂"], "model": "The clean cell has 208 atoms and is 10.9 × 10.9 Å in the plane. It repeats 18 Å of Si₀.₇₅Ge₀.₂₅ and 12 Å of amorphous SiO₂, with no vacuum. In the plane the Si₀.₇₅Ge₀.₂₅ has r²SCAN's lattice constant of Si (a = 5.444 Å). The alloy is ordered, but its atoms that bond to the film's anions are all Si, and so are those that bear H. Its band edges are those of a 16-atom cell of another order, which in r²SCAN lay within 0.06 eV (about 10% of the gap) of the mean of six random 64-atom ones. The film is one small, fully bonded network of about 2.2 g/cm³, which stands in for the glass. The channel's atoms with one, two and three bonds to O number 2, 5 and 2 at interface 1, and 2, 5 and 0 at interface 2. The cell has the bonds of a model of SiO₂ on Si(001). That is one of 48 networks that were annealed by switching bonds under a model of springs, with six H atoms on chosen sorts of site. The learned potential PET-MAD relaxed the lowest, and r²SCAN chose among eight for a low energy, a clean gap, a small field in the channel and a usual density. The cell was aged until 47 anneals and pushes with PET-MAD proposed nothing that r²SCAN put 0.01 eV lower. r²SCAN then relaxed its atoms and its period. A real interface has many local structures, and this is only one. The disorder of so small a cell leaves a built-in field of about 0.5 V/nm in the film, in HSE06, which shifts its levels with depth. The alloy's order has two planes of pure Si and two of half Ge in turn, which a trend with depth will follow. The three planes beside interface 2 have no Ge.", "method": "XPS binding energies by ΔSCF in VASP 6.6.1, with plane waves to 420 eV and PAW potentials, in the screened hybrid HSE06, the meta-GGA r²SCAN and the GGA PBEsol, each self-consistent. A binding energy is the total energy with one core electron taken from one atom, less the ground state's, with the atoms held. The valence electrons relax about the hole. The hole is spherical and has no spin, and the other core electrons are frozen, so there are no multiplets, spin–orbit splittings, satellites or widths. The structures were relaxed beforehand in our DFT code's HSE06. The runs have the one k-point (¼, ¼, ¼). The electron leaves the cell, and the hole's periodic images are removed by this study's own solution of Komsa and Pasquarello's model, with the layers' calculated optical permittivities. That leaves a lone hole at its nearest interface, with the thick layer on each side going on for ever, and with any layer of under 8.5 Å between them as it is. No layer has free carriers. The defect has the lowest form that a search found near its site, from starts that were built by rule or proposed by learned potentials. It's named as it was built, and its bonds show what it became. Only a few of the added and near atoms have a hole. Most near ones were picked for a bond to an added atom or for the largest change of their potential in our DFT code, so they aren't typical. Each charge has the spin that a search for lower electronic states found in our DFT code, and keeps it with the hole. Of the charges that stayed at the defect, those given are up to three that HSE06 has lowest as the Fermi level crosses the gap of Si₀.₇₅Ge₀.₂₅, with the one at its top, and the neutral one of a bare O vacancy. None under −4 was tried, and those over +4 only for some impurities and added protons. The defect's own images are removed by that model too, with static permittivities, and its cell is lined up with the clean stack at the far atoms. The PAW files are Ge_d_GW, H, O and Si_GW. VASP's warning from BRMIX comes once, as a charged cell's run starts from neutral atoms' densities, and is harmless there. Where mixing didn't settle, a run went on by direct minimisation, and any error from FEXCP is that first try's.", "known_errors": "Against measurements, this study's HSE06 values (r²SCAN's at metals) were off on average by 0.32 eV (28.4%) in 55 shifts of atoms at interfaces or defects (with the right sign in 50 of the 51 of 0.3 eV or more), 0.33 eV (12.1%) in 16 shifts between layers (with the right sign in 16 of the 16 of 0.3 eV or more) and 0.42 eV (42% of a typical shift of 1 eV) in 38 lines counted from another element's or from a metal's Fermi level. Our marks are 25% with nine right signs in ten for each of the first two groups, and 0.5 eV for the third. By those, the first misses. Without GeO₂'s values, whose miss led us to change Ge's PAW file, the first group was 0.29 eV (26.6%) off, and the first misses. 49 more measured values have no calculated one. A measured peak's assignment to a bonding is itself often inferred, and some were measured on another shell, as Ga's and Ge's 3d. Of the shifts in the first two groups, Si's 36 were 0.20 eV (10.8%) off; O's 12 were 0.50 eV (32.1%) off. As a test of the frozen core, HSE06's shifts between gas molecules were set against all-electron ΔSCF in PySCF: Si 2p was, on average over 5 shifts, 0.26 eV (12%) too large; O 1s was, on average over 15 shifts, 0.02 eV (1%) off. In r²SCAN, a cell of twice the area moved six shifts in three clean stacks by up to 0.04 eV (4% of a shift of 1 eV), and a 4 × 4 mesh of k-points by up to 0.01. A shift between two layers includes this model's interface dipole. Its error can only be judged from the band offsets, which have the functional's own error too. Over this study's defects the size checks average 0.02, 0.03 and 0.07 eV at charges 0, ±1 and ±2 (about 9, 3 and 6% of the initial-state changes), though far-reaching forms have none. At ±3 and ±4, where few have one, the correction for the defect's images averages 0.4 eV (25%). No higher charge has one, so those are the least sure. ", "notes": ["A hole and its periodic images can pull an empty level under the filled ones, and the lowest state then has electrons in that level, which sudden photoemission need not put there. Where that happened or was likely, or the run didn't settle, the value is instead that of the state which direct minimisation reaches from the ground state's orbitals, with no empty bands, of which VASP warns. That is so in r²SCAN and PBEsol for Si116 in charge 0 and Si136 in charge 0."], "conventions": "A shift is positive where the binding energy is higher, and counts from a layer's mean line in the clean stack: Si 2p from that of the Si₀.₇₅Ge₀.₂₅ and O 1s from that of the amorphous SiO₂. A mean line is that of the layer's regular inner atoms, with their mean initial state and the mean screening of up to three of them. A shift's initial-state part is that of the core's Kohn–Sham level in the ground state, and its final-state part is the rest, which comes from how the hole is screened. Each binding energy is calculated as a difference from the same line in a gas, and put on an absolute scale by the measured Si 2p at 107.3 eV in SiH₄ (as given in Ozaki, arXiv:1607.05544, 2016) and O 1s at 539.9 eV in H₂O (as given in Huang, J. Chem. Theory Comput., 20, 7990, 2024). A shift uses no measured value. The valence edge of Si₀.₇₅Ge₀.₂₅ is its bulk's, at the layer's middle in the clean stack, in each functional's own bands, and a crystal's includes spin–orbit coupling. Its distance from this cell's last filled level is our DFT code's, with r²SCAN's for PBEsol. A measurement from the Fermi level is higher by that level's height over the edge. An IAO charge is an atom's charge in our DFT code's intrinsic atomic orbitals, in HSE06, without the hole. Atoms keep their numbers in the clean stack. A depth counts from the plane that divides two layers, which an interface's own atoms can lie on either side of. Both interfaces are strained Si₀.₇₅Ge₀.₂₅(001) under SiO₂. Added atoms follow the last. A change is an atom's binding energy with the defect, less its own in the clean stack. Places in Å count from the defect's centre, with z across the layers. A size check is what a cell of twice the area, relaxed again, would add to a line's initial-state part, going by the potential at that atom in our DFT code's HSE06. The values don't include it.", "mean_lines_of_the_clean_stack": [{"line": "Si 2p", "layer": "Si₀.₇₅Ge₀.₂₅", "inner_atoms": 56, "of_which_a_hole_counts_in_the_mean": 1, "shift_eV": "the zero", "Si 2p binding energy from the valence edge of Si₀.₇₅Ge₀.₂₅, eV": {"HSE06": 99.41, "r²SCAN": 99.53, "PBEsol": 99.84}, "standard_deviation_of_their_initial_state_shifts_in_PBEsol_eV": 0.09, "slope_of_the_layer's_initial_state_shifts_along_z_in_PBEsol_eV_per_nm": -0.04, "part of the line that is screening by the other layers, in the continuum model, eV": 0.02}, {"line": "Si 2p", "layer": "amorphous SiO₂", "inner_atoms": 17, "of_which_a_hole_counts_in_the_mean": 3, "shift_eV": {"HSE06": 4.19, "r²SCAN": 4.3, "PBEsol": 3.9}, "Si 2p binding energy from the valence edge of Si₀.₇₅Ge₀.₂₅, eV": {"HSE06": 103.6, "r²SCAN": 103.83, "PBEsol": 103.75}, "standard_deviation_of_their_initial_state_shifts_in_PBEsol_eV": 0.22, "slope_of_the_layer's_initial_state_shifts_along_z_in_PBEsol_eV_per_nm": 0.67, "part of the line that is screening by the other layers, in the continuum model, eV": -0.24}, {"line": "O 1s", "layer": "amorphous SiO₂", "inner_atoms": 28, "of_which_a_hole_counts_in_the_mean": 3, "shift_eV": "the zero", "O 1s binding energy from the valence edge of Si₀.₇₅Ge₀.₂₅, eV": {"HSE06": 532.59, "r²SCAN": 532.88, "PBEsol": 533.03}, "standard_deviation_of_their_initial_state_shifts_in_PBEsol_eV": 0.15, "slope_of_the_layer's_initial_state_shifts_along_z_in_PBEsol_eV_per_nm": 0.67, "part of the line that is screening by the other layers, in the continuum model, eV": -0.24}], "the_same_atoms_in_the_clean_stack": [{"atom": "Si116", "place": "3.0 Å into the amorphous SiO₂ from interface 2", "bonds_angstrom": {"O186": 1.611, "O194": 1.618, "O165": 1.625, "O146": 1.632}, "iao_charge": 1.85, "Si 2p shift, eV": {"HSE06": 4.32, "r²SCAN": 4.42, "PBEsol": 4.01}, "parts_of_PBEsol's_shift_eV": {"initial_state": 1.77, "final_state": 2.24}}, {"atom": "Si136", "place": "3.4 Å into the amorphous SiO₂ from interface 2", "bonds_angstrom": {"O150": 1.608, "O189": 1.625, "O165": 1.627, "O162": 1.631}, "iao_charge": 1.86, "Si 2p shift, eV": {"HSE06": 4.47, "r²SCAN": 4.57, "PBEsol": 4.17}, "parts_of_PBEsol's_shift_eV": {"initial_state": 1.86, "final_state": 2.31}}, {"atom": "O194", "place": "4.5 Å into the amorphous SiO₂ from interface 2", "bonds_angstrom": {"Si116": 1.618, "Si118": 1.626}, "bond_angles_degrees": [144], "iao_charge": -0.93, "O 1s shift, eV": {"HSE06": 0.06, "r²SCAN": 0.06, "PBEsol": 0.05}, "parts_of_PBEsol's_shift_eV": {"initial_state": 0.12, "final_state": -0.07}}], "with_the_defect": [{"charge": "0", "net_spin_moment_mu_B": 0, "Fermi levels at which our DFT code's HSE06 has it lowest of the charges that stayed at the defect, in eV over the valence edge of Si₀.₇₅Ge₀.₂₅ where that layer comes nearest, in a gap of 0.91 eV": [0.0, 0.91], "place": "3.0 Å into the amorphous SiO₂ from interface 2", "new_bonds_angstrom": {"Si116–Si136": 2.62}, "atoms_with_a_hole": [{"atom": "Si116", "which": "1.3 Å from the defect's centre", "place": "3.1 Å into the amorphous SiO₂ from interface 2", "bonds_angstrom": {"O186": 1.635, "O194": 1.64, "O146": 1.648, "Si136": 2.623}, "iao_charge": 1.39, "Si 2p shift, eV": {"HSE06": 3.66, "r²SCAN": 3.72, "PBEsol": 3.41}, "parts_of_PBEsol's_shift_eV": {"initial_state": 1.75, "final_state": 1.66}, "change_eV": {"HSE06": -0.66, "r²SCAN": -0.7, "PBEsol": -0.6}, "parts_of_PBEsol's_change_eV": {"initial_state": -0.02, "final_state": -0.58}, "size_check_eV": 0.01}, {"atom": "Si136", "which": "1.4 Å from the defect's centre", "place": "3.3 Å into the amorphous SiO₂ from interface 2", "bonds_angstrom": {"O150": 1.619, "O162": 1.643, "O189": 1.654, "Si116": 2.623}, "iao_charge": 1.41, "Si 2p shift, eV": {"HSE06": 3.82, "r²SCAN": 3.88, "PBEsol": 3.58}, "parts_of_PBEsol's_shift_eV": {"initial_state": 1.86, "final_state": 1.72}, "change_eV": {"HSE06": -0.65, "r²SCAN": -0.69, "PBEsol": -0.59}, "parts_of_PBEsol's_change_eV": {"initial_state": 0.0, "final_state": -0.59}, "size_check_eV": 0.01}, {"atom": "O194", "which": "2.6 Å from the defect's centre", "place": "4.5 Å into the amorphous SiO₂ from interface 2", "bonds_angstrom": {"Si118": 1.633, "Si116": 1.64}, "bond_angles_degrees": [146], "iao_charge": -0.92, "O 1s shift, eV": {"HSE06": -0.23, "r²SCAN": -0.24, "PBEsol": -0.23}, "parts_of_PBEsol's_shift_eV": {"initial_state": 0.08, "final_state": -0.31}, "change_eV": {"HSE06": -0.29, "r²SCAN": -0.29, "PBEsol": -0.29}, "parts_of_PBEsol's_change_eV": {"initial_state": -0.04, "final_state": -0.25}, "size_check_eV": 0.0}], "near_atoms_angstrom": {"Si116": [-0.31, 1.28, -0.05], "Si136": [0.69, -1.13, -0.28], "O186": [-1.7, 1.48, 0.78], "O150": [-0.12, -1.95, -1.42], "O162": [2.2, -0.7, -0.76], "O146": [0.87, 2.19, 0.66], "O194": [-0.59, 2.05, -1.47], "O189": [0.96, -2.3, 0.86], "O156": [1.61, 0.79, 2.67], "Si139": [2.15, 1.87, 1.61], "O184": [-0.5, -0.73, 3.29], "Si142": [3.58, 0.01, -0.33], "O207": [3.33, 1.19, 0.73], "O182": [-2.27, -1.13, -2.58], "Si141": [-1.28, -2.4, -2.46], "Si128": [-3.28, 1.73, 1.05], "Si6": [0.63, 0.32, 3.89]}, "PBEsol's initial-state changes of the near atoms' lines, with no hole, eV": {"Si116 2p": -0.02, "Si136 2p": 0.0, "O186 1s": 0.07, "O150 1s": 0.04, "O162 1s": 0.05, "O146 1s": 0.04, "O194 1s": -0.04, "O189 1s": -0.03, "O156 1s": 0.04, "Si139 2p": -0.02, "O184 1s": 0.03, "Si142 2p": -0.01, "O207 1s": -0.02, "O182 1s": -0.04, "Si141 2p": 0.04, "Si128 2p": 0.08, "Si6 2p": 0.01}}], "agreement_of_the_functionals_on_the_changes": {"margin": 0.1, "all methods": {"on_each_atom's_sign": {"agree": 3, "disagree": 0}, "on_each_pair's_order": {"agree": 2, "disagree": 0, "too_close_to_tell": 1}}, "r²SCAN against HSE06": {"on_each_atom's_sign": {"agree": 3, "disagree": 0}, "on_each_pair's_order": {"agree": 2, "disagree": 0, "too_close_to_tell": 1}, "mean_difference": -0.0267, "mean_absolute_difference_as_percent_of_the_mean_size": 5.0, "mean_absolute_difference_in_changes_between_atoms_as_percent_of_their_mean_size": 10.8}, "PBEsol against HSE06": {"on_each_atom's_sign": {"agree": 3, "disagree": 0}, "on_each_pair's_order": {"agree": 2, "disagree": 0, "too_close_to_tell": 1}, "mean_difference": 0.04, "mean_absolute_difference_as_percent_of_the_mean_size": 7.5, "mean_absolute_difference_in_changes_between_atoms_as_percent_of_their_mean_size": 16.2}}, "median minutes for one hole on 32 CPUs, with each functional starting from the last one's orbitals": {"PBEsol": 3.3, "r²SCAN": 4.2, "HSE06": 19.9}, "run_times": ["single points of the ground state in VASP, in PBEsol, then r²SCAN, then HSE06, 2 runs (207 to 208 atoms): 1,832 to 2,430 s each on 32 vCPUs (AMD EPYC).", "single points with a core hole in VASP, in PBEsol, then r²SCAN, then HSE06, 13 runs (207 to 208 atoms): 1,120 to 2,847 s each on 32 vCPUs (AMD EPYC, Intel Xeon).", "single points with a core hole and no empty bands in VASP, from PBEsol's ground state, in PBEsol, then r²SCAN, 2 runs (207 atoms): 350 to 421 s each on 32 vCPUs (AMD EPYC)."]}